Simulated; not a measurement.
{"material": "Im-3m Nb(100) on Pm-3m Cu₃Au(100)", "family": "joints between two conductors", "design": {"substrate": "Cu3Au", "film": "Nb", "fit": 1}, "method": "One abrupt interface between two stoichiometric slabs in vacuum, at 0 K, with the film strained to the substrate. Indices are on the axes of each space group's standard setting. Each crystal was relaxed beforehand in r²SCAN+rVV10 in VASP. The learned potential PET-MAD ranked its faces and endings, and with D3 chose the arrangement, and but for magnetic metals and some other magnets set the film's thinning and inner displacements and each slab's far face, which DFT holds as they are. r²SCAN+rVV10 in our DFT code (PAW, 480 eV, dipole correction) relaxed up to 6 Å on each side of the interface, and the same atoms of each slab alone, for up to three pairs of endings. The values are those of the pair with the highest work of separation less the cost of its two cuts, which is the potential's less what the bare slabs gain in DFT.", "check_against_measurements": {"summary": "The works were compared with published values for 30 pairs. The 6 pairs of solid elements, whose values rest on estimated surface energies, were 0.27 J/m² off (root mean square), but the 24 of a metal on a carbide, nitride or boride, mostly measured as liquid drops and then raised by 28% (the median by which the solid metals' calculated surface energies exceed their liquids' measured surface tensions), were 1.3 J/m² too high on average, and their differences hardly beat predicting none (1.15 against 1.26 J/m²). The work functions of 41 faces, nearly all of elements, were 0.31 eV off, and 0.11 eV too low on average. Works between other compounds, and the distance, are unchecked. About a fifth of the library was added after this comparison: most of its magnets, ordered alloys and semimetals, every crystal of over 24 atoms, and those with Pr, Nd or a noble gas.", "properties": {"work of separation": {"bar": "missed, with an error in a change of 1.18 J/m², against a bar of 0.45 and 1.44 for predicting no change", "least_change_taken_as_resolved": "1.45 J/m²"}, "contact potential": {"bar": "missed, with an error in a change of 0.41 eV, against a bar of 0.30 and 0.82 for predicting no change", "least_change_taken_as_resolved": "0.45 eV"}}}, "warnings": ["Nothing tests how far the two crystals would react in time, or whether this interface could be grown. Other faces, endings or oxygen contents can give very different values."], "caution": "Some of these results are doubtful; see the notes after them.", "substrate": {"formula": "Cu3Au", "space_group": "Pm-3m", "lattice_lengths_A": [3.726, 3.726, 3.726], "face": "(100)", "cells_in_the_ending": 1, "outer_planes_before_relaxing": "Cu₂, CuAu at 1.9 Å", "on_the_relaxed_bare_face": "each element's outermost atom lies at a depth of 0.0 Å for Cu and 1.8 Å for Au", "bare_work_function_eV": 4.59}, "film": {"formula": "Nb", "space_group": "Im-3m", "lattice_lengths_A": [3.294, 3.294, 3.294], "face": "(100)", "cells_in_the_ending": 1, "outer_planes_before_relaxing": "Nb, Nb at 1.6 Å", "note": "The lattice lengths are the unstrained crystal's, and the bare levels the strained film's.", "bare_work_function_eV": 3.62}, "fit": "5 cells of Nb(100) on 4 of Cu₃Au(100), with [012] along [010], in 55.5 Å² and 99 atoms; the film is strained by +1.2% and +1.2% in the plane and −1.3% along its normal", "values": {"work_of_separation_J_per_m2": 3.56, "shortest_distance_across_A": 2.55, "contact_potential_eV": -0.96}, "standard_errors": {}, "definitions": {"work_of_separation_J_per_m2": "The energy to part the interface into two relaxed slabs, with the film still strained.", "shortest_distance_across_A": "The shortest distance between an atom of the substrate and one of the film.", "contact_potential_eV": "The film's work function less the substrate's, on the bare faces that join."}, "search": ["the learned potential PET-MAD, with D3's dispersion, relaxed 32 placings of 2 pairs of endings, and has a work of separation of 3.94 J/m² for this one", "Cu₃Au ends, before relaxing and in one cell of its face, in Cu₂, CuAu at 1.9 Å"], "other_endings": ["in the same DFT with Cu₃Au ending in CuAu, Cu₂ at 1.9 Å, which ranks 0.33 J/m² behind: contact potential −1.30 eV and work of separation 3.22 J/m², with a bare work function of 4.92 eV for Cu₃Au and Nb–Au nearest across (its joined cell's furthest atom, of Cu, moved 0.81 Å)"], "bonding": "shortest distance across 2.55 Å (Nb–Cu, the film's atom first); contacts within 1.17 times their covalent radii and 0.7 Å of both atoms' shortest: Nb–Cu 54.0 per nm² at 2.55–3.16 Å", "structure": {"cell_A": [[7.452, 0.0, 0.0], [0.0, 7.452, 0.0], [0.0, 0.0, 38.4]], "symbols": "Cu Au Cu Cu Cu Au Cu Cu Cu Au Cu Cu Cu Au Cu Cu Cu Au Cu Cu Cu Au Cu Cu Cu Au Cu Cu Cu Au Cu Cu Cu Au Cu Cu Cu Au Cu Cu Cu Au Cu Cu Cu Au Cu Cu Cu Au Cu Cu Cu Au Cu Cu Cu Au Cu Cu Cu Au Cu Cu Nb Nb Nb Nb Nb Nb Nb Nb Nb Nb Nb Nb Nb Nb Nb Nb Nb Nb Nb Nb Nb Nb Nb Nb Nb Nb Nb Nb Nb Nb Nb Nb Nb Nb Nb", "substrate_atoms": 64, "positions_from_the_learned_potential_A": [[1.86, 1.86, 7.09], [7.45, 7.45, 6.96], [0.0, 1.86, 8.82], [1.86, 7.45, 8.82], [1.86, 1.86, 10.67], [7.45, 7.45, 10.68], [0.0, 1.86, 12.52], [1.86, 0.0, 12.52], [1.86, 1.86, 14.38], [0.0, 0.0, 14.38], [0.05, 1.87, 16.31], [1.83, 0.03, 16.42], [1.87, 2.18, 17.96], [7.1, 7.11, 18.15], [7.43, 1.83, 19.46], [1.79, 0.21, 19.33], [1.86, 5.59, 7.09], [7.45, 3.72, 6.96], [0.0, 5.59, 8.82], [1.86, 3.72, 8.82], [1.86, 5.59, 10.67], [7.45, 3.73, 10.68], [0.0, 5.59, 12.52], [1.86, 3.73, 12.52], [1.86, 5.59, 14.38], [0.0, 3.73, 14.38], [0.03, 5.58, 16.18], [1.85, 3.82, 16.24], [1.86, 5.53, 18.17], [7.27, 3.98, 18.22], [0.39, 5.47, 20.36], [1.91, 2.62, 20.53], [5.59, 1.86, 7.09], [3.72, 7.45, 6.96], [3.73, 1.86, 8.82], [5.59, 7.45, 8.82], [5.59, 1.86, 10.67], [3.72, 7.45, 10.68], [3.73, 1.86, 12.52], [5.59, 0.0, 12.52], [5.59, 1.86, 14.38], [3.73, 0.0, 14.38], [3.68, 1.86, 16.3], [5.6, 0.02, 16.12], [5.61, 1.87, 17.87], [3.99, 7.11, 18.03], [3.82, 1.7, 19.43], [5.81, 0.53, 20.44], [5.59, 5.59, 7.09], [3.72, 3.72, 6.96], [3.73, 5.59, 8.82], [5.59, 3.72, 8.82], [5.59, 5.59, 10.67], [3.72, 3.73, 10.68], [3.73, 5.59, 12.52], [5.59, 3.73, 12.52], [5.59, 5.59, 14.38], [3.73, 3.73, 14.38], [3.68, 5.55, 16.13], [5.6, 3.74, 16.21], [5.51, 5.54, 19.37], [3.85, 3.92, 18.14], [3.52, 6.71, 20.59], [4.57, 3.7, 20.6], [2.5, 4.58, 31.44], [4.74, 3.84, 30.01], [5.49, 6.08, 28.36], [4.74, 3.84, 26.71], [5.51, 6.05, 25.11], [4.73, 3.8, 23.48], [5.56, 5.92, 21.99], [3.99, 1.6, 31.44], [6.23, 0.86, 30.01], [6.98, 3.1, 28.36], [6.23, 0.86, 26.71], [6.97, 3.09, 25.08], [6.23, 0.86, 23.42], [6.94, 3.11, 21.73], [6.97, 3.09, 31.44], [1.76, 2.35, 30.01], [2.51, 4.59, 28.36], [1.76, 2.35, 26.71], [2.48, 4.61, 25.09], [1.69, 2.4, 23.43], [2.49, 4.7, 21.89], [1.01, 0.11, 31.44], [3.25, 6.82, 30.01], [4.0, 1.61, 28.36], [3.25, 6.83, 26.71], [3.99, 1.6, 25.09], [3.21, 6.81, 23.49], [3.92, 1.54, 22.01], [5.48, 6.07, 31.44], [0.27, 5.33, 30.01], [1.02, 0.12, 28.36], [0.27, 5.33, 26.71], [0.98, 0.15, 25.07], [0.29, 5.34, 23.42], [0.95, 0.24, 21.78]], "relaxed_positions_A": [[1.86, 1.86, 7.09], [7.45, 7.45, 6.96], [0.0, 1.86, 8.82], [1.86, 7.45, 8.82], [1.86, 1.86, 10.67], [7.45, 7.45, 10.68], [0.0, 1.86, 12.52], [1.86, 0.0, 12.52], [1.86, 1.86, 14.38], [0.0, 0.0, 14.38], [0.07, 1.87, 16.31], [1.84, 0.05, 16.43], [1.86, 2.17, 17.98], [7.1, 7.09, 18.18], [7.42, 1.83, 19.51], [1.8, 0.21, 19.38], [1.86, 5.59, 7.09], [7.45, 3.72, 6.96], [0.0, 5.59, 8.82], [1.86, 3.72, 8.82], [1.86, 5.59, 10.67], [7.45, 3.73, 10.68], [0.0, 5.59, 12.52], [1.86, 3.73, 12.52], [1.86, 5.59, 14.38], [0.0, 3.73, 14.38], [0.04, 5.58, 16.18], [1.85, 3.8, 16.24], [1.86, 5.54, 18.13], [7.27, 3.98, 18.23], [0.45, 5.48, 20.37], [1.91, 2.69, 20.5], [5.59, 1.86, 7.09], [3.72, 7.45, 6.96], [3.73, 1.86, 8.82], [5.59, 7.45, 8.82], [5.59, 1.86, 10.67], [3.72, 7.45, 10.68], [3.73, 1.86, 12.52], [5.59, 0.0, 12.52], [5.59, 1.86, 14.38], [3.73, 0.0, 14.38], [3.67, 1.85, 16.3], [5.61, 0.03, 16.13], [5.62, 1.86, 17.87], [4.02, 7.08, 18.06], [3.82, 1.69, 19.43], [5.77, 0.51, 20.45], [5.59, 5.59, 7.09], [3.72, 3.72, 6.96], [3.73, 5.59, 8.82], [5.59, 3.72, 8.82], [5.59, 5.59, 10.67], [3.72, 3.73, 10.68], [3.73, 5.59, 12.52], [5.59, 3.73, 12.52], [5.59, 5.59, 14.38], [3.73, 3.73, 14.38], [3.67, 5.56, 16.13], [5.61, 3.73, 16.21], [5.54, 5.5, 19.45], [3.87, 3.93, 18.13], [3.54, 6.64, 20.59], [4.5, 3.7, 20.63], [2.49, 4.58, 31.44], [4.72, 3.84, 30.01], [5.47, 6.07, 28.36], [4.72, 3.84, 26.71], [5.48, 6.07, 25.12], [4.71, 3.8, 23.5], [5.57, 5.91, 22.07], [3.98, 1.6, 31.44], [6.21, 0.86, 30.01], [6.96, 3.09, 28.36], [6.22, 0.86, 26.71], [6.95, 3.09, 25.08], [6.19, 0.88, 23.43], [6.93, 3.14, 21.75], [6.96, 3.09, 31.44], [1.74, 2.35, 30.01], [2.49, 4.58, 28.36], [1.74, 2.35, 26.71], [2.48, 4.6, 25.07], [1.67, 2.39, 23.44], [2.48, 4.7, 21.97], [1.0, 0.11, 31.44], [3.23, 6.82, 30.01], [3.98, 1.6, 28.36], [3.23, 6.82, 26.71], [3.97, 1.6, 25.08], [3.2, 6.81, 23.51], [3.84, 1.5, 22.01], [5.47, 6.07, 31.44], [0.25, 5.33, 30.01], [1.0, 0.11, 28.36], [0.25, 5.33, 26.71], [0.97, 0.14, 25.08], [0.28, 5.35, 23.45], [0.91, 0.26, 21.81]], "largest_force_eV_per_A": 0.055}, "notes_on_the_results": {"warnings": ["The joined cell has rearranged, moving an atom of Cu in Cu₃Au by 1.3 Å, and another search could end elsewhere."]}, "run_times": ["structure search with the learned potential PET-MAD and D3 (99 atoms): 266 s on 16 vCPUs (AMD EPYC).", "r²SCAN+rVV10 relaxation of a slab in our DFT code, 5 runs (35 to 99 atoms): 31 to 495 s each on 16 vCPUs (AMD EPYC, Intel Xeon).", "r²SCAN+rVV10 single point of a slab in our DFT code, 5 runs (35 to 99 atoms): 16 to 376 s each on 16 vCPUs (AMD EPYC, Intel Xeon)."]}